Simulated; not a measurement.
{"formula": "Ta4FeNi", "space_group": "I422", "property": "magnetic ground state among collinear orders", "method": {"name": "r²SCAN", "program": "dft", "known_error": "On metals of V to Ni other than oxides and halides in our tests, it told rightly whether a magnet has a net moment or is an antiferromagnet in 82 of 96, made strong magnets' net moments 14% too large on average, and gave moments to 13 of 22 that have no magnetic order. Its competing phases and elements may have used any of our builds. Put on one zero, their energies agreed within 0.13 meV per atom in nine of ten, but about one magnetic run in fifty ended in another state."}, "notes": ["The values leave out spin–orbit coupling.", "r²SCAN puts the magnetic metals Cr, Fe and Co too low in energy beside many of their compounds, so one that has been made can seem unstable, most of all where that element is among its competing phases."], "values": {"magnetic_order": "none", "kind_of_order_is_decided_in_this_method": true, "net_moment_μB_per_formula_unit": 0.0}, "structure": {"cell": {"a": 6.101, "c": 4.968}, "sites": [["Ta", "8j", 0.1613, 0.6613, 0.25], ["Fe", "2a", 0, 0, 0], ["Ni", "2b", 0, 0, 0.5]], "relaxed_in": "r²SCAN", "starting_structure": "a guess, made by putting other elements into another crystal's structure, and relaxing or resizing it with learned potentials"}, "ground_state": {"method": "r²SCAN", "program": "dft", "energy_above_hull_meV_per_atom": 39}, "notes_on_the_results": {"notes": ["No lower state came from starting with parallel or opposed spins."]}}